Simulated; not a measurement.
{"formula": "TaMo2O6", "space_group": "P4_2nm", "property": "surface energy and band edges", "of": {"face": "(1 0 1)", "terminations": ["O, with Mo at 0.11 Å beneath it as cut", "MoO, with O at 0.23 Å beneath it as cut"]}, "method": {"name": "r²SCAN+U (U = 2.7 eV on Mo) on a slab, with HSE06 for the band edges that are marked so", "program": "dft"}, "notes": ["Those differ slightly, which adds to the error of any difference between the runs, and can by itself fail a check.", "The cut breaks 15.9 Mo–O (2.01 to 2.12 Å) bonds per nm², for the two new faces together.", "The slab's two sides differ, so its energy and stress are their means, and any pair of numbers is in the order of the terminations.", "The slab is bare and stoichiometric. A learned potential (PET-OMat) chose its cut and starting positions, from which r²SCAN+U relaxed it, with its middle held.", "The values leave out spin–orbit coupling.", "The remaining notes are on the crystal's structure and ground state.", "The gap in r²SCAN+U may be too narrow, but a U on Mo or W can also open a gap in a crystal that is really a metal.", "r²SCAN+U can choose the wrong magnetic order, or give one to a crystal that really has none.", "With a U, an order of the d orbitals can distort a crystal far more than it really does."], "caution": "Some of these results are doubtful; see the notes after them.", "structure": {"cell": {"a": 4.763, "c": 9.396}, "sites": [["Ta", "2a", 0, 0, 0], ["Mo", "2a", 0, 0, 0.3331], ["Mo", "2a", 0, 0, 0.664], ["O", "4c", 0.1898, 0.1898, 0.1588], ["O", "4c", 0.2012, 0.2012, 0.8394], ["O", "4c", 0.2064, 0.2064, 0.4931]], "relaxed_in": "r²SCAN+U (U = 2.7 eV on Mo)", "starting_structure": "a calculated one from the Alexandria database", "slab": {"atoms": 90, "thickness_A": 21.2, "surface_cell": {"a": 4.76, "b": 10.53, "gamma": 90.0}}}, "values": {"mean_surface_energy_J_per_m2": null, "ionisation_energy_eV": null, "electron_affinity_eV": null}, "ground_state": {"method": "r²SCAN+U", "program": "dft", "energy_above_hull_meV_per_atom": 16, "magnetic_order": "antiferromagnetic"}, "notes_on_the_results": {"notes": ["The slab, or the cell that it's set against, may not have kept the crystal's state of spins and orbitals, since the slab has under a quarter of that cell's gap. So its figures are unreliable, and none is given as a value.", "In the slab's middle, the orbitals that have a U started from the crystal's own filling. Near its faces they went on from a thinner slab's, which had started from that too. The free atoms were slightly shaken. Some or all of the outer Mo ions ended in another filling than the crystal's. The outer ions' other fillings weren't searched, and one may lie lower.", "The remaining notes are on the crystal's structure and ground state.", "The crystal's relaxation began in space group P4_2/mnm with 18 atoms in the primitive cell, and didn't keep that symmetry.", "A U works against bonds between atoms of Mo or W, and favours moments in their place. In this crystal, atoms of Mo or W have moments, and their polyhedra share edges or faces. Not all such neighbours really bond. But if these do, their moments, their couplings and the gap may be false, and a form with shorter bonds may be more stable. An oxide may also seem much more stable than it is: of 36 with such moments, the U lowered the energy above the hull in 28, and by over 100 meV per atom in 11."], "on_the_method": {"known_error": "None applies, since it gives no value."}}, "run_times": {"this_property": ["The learned potential PET-OMat, first guess at the structure, which DFT may not use (18 atoms): 8 s on 4 vCPUs (Intel Xeon).", "The learned potential PET-OMat, screening and relaxations of candidate slabs, 4 runs: from 55 s (at most 96 atoms, 1 face) to 4.6 min (at most 96 atoms, 12 faces) on 16 vCPUs, summing to 9.2 min.", "r²SCAN+U relaxation in a fixed cell, 9 runs (spin-polarised): from 82 s (18 atoms, 144 k-points, 8 steps) to 18 min (90 atoms, 15 k-points, cell with vacuum, 13 steps) on 16 vCPUs (AMD EPYC), summing to 72 min.", "r²SCAN+U relaxation in a fixed cell (90 atoms, 32 k-points, spin-polarised, cell with vacuum, 8 steps): 13 min on 32 vCPUs (AMD EPYC).", "r²SCAN+U single point, 13 runs (spin-polarised): from 17 s (18 atoms, 150 k-points) to 14 min (90 atoms, 72 k-points, cell with vacuum) on 16 vCPUs (AMD EPYC), summing to 41 min.", "r²SCAN+U single point, 2 runs (90 atoms, 72 k-points, spin-polarised, cell with vacuum): 15 to 18 min each on 32 vCPUs (AMD EPYC).", "r²SCAN+U single point with band energies, 2 runs (90 atoms, bands at 22 k-points, spin-polarised, cell with vacuum): 6.5 min (18 k-points) and 19 min (72 k-points) on 16 vCPUs (AMD EPYC).", "r²SCAN+U single point with band energies, 2 runs (18 atoms, bands at 1 k-point, spin-polarised): 23 s (75 k-points) and 39 s (108 k-points) on 4 vCPUs (AMD EPYC).", "HSE06 single point with band energies (18 atoms, 75 k-points, bands at 4 k-points, spin-polarised): 2.5 min on 16 vCPUs (AMD EPYC).", "PBEsol+U single point, 2 runs (18 atoms, 18 k-points, spin-polarised): 8 to 14 s each on 4 vCPUs.", "PBEsol+U search for the lowest filling of the orbitals (18 atoms, 18 k-points, spin-polarised, light settings): 63 s on 4 vCPUs (Intel Xeon Platinum 8375C).", "HSE06 single point with band energies (18 atoms, 75 k-points, bands at 5 k-points, spin-polarised): 6.0 min on 16 vCPUs (AMD EPYC).", "HSE06 single point, unfinished (54 atoms, 8 k-points, spin-polarised, cell with vacuum): 20 h on 16 vCPUs (AMD EPYC).", "r²SCAN+U single point (90 atoms, 18 k-points, spin-polarised, cell with vacuum): 23 min on 16 vCPUs (AMD EPYC).", "HSE06 single point (54 atoms, 10 k-points, spin-polarised, cell with vacuum): 2.8 h on 16 vCPUs (AMD EPYC).", "Together these used 437 vCPU-hours.", "These runs were for 4 cuts of its faces together."]}}